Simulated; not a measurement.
{"formula": "Bi(IO3)3", "space_group": "P2_1/c", "property": "relaxed structure and formation energy", "method": {"name": "r²SCAN", "program": "dft", "known_error": "On oxides and halides in our tests, it missed measured formation enthalpies by 0.07 eV per atom and volumes by 1% on average. Its competing phases and elements may have used any of our builds. Put on one zero, their energies agreed within 0.13 meV per atom in nine of ten, but about one magnetic run in fifty ended in another state."}, "notes": ["A learned potential took the relaxation's first steps, and DFT finished it. No distortion of lower symmetry was looked for, except any that an order of spins or orbitals brings, so the crystal may be unstable against one.", "The values with spin–orbit coupling rest on a further run, with no atom moved. All the others leave it out. In our tests on four compounds of Pb, formation energies lay 0.12 eV per atom below measured enthalpies on average without the coupling, and 0.03 below with it.", "The hull is built from a list of measured and predicted phases of these elements, in the same method. Most of those were relaxed by a learned potential and then loosely by DFT, which in a few left the potential's cell as it was.", "Without spin–orbit coupling, which lowers free atoms of Tl, Pb, Bi and Po, the cohesive energy is too high.", "A label such as I1 counts that element's sites, in the structure's order.", "The formation energy is relative to rhombohedral Bi, solid I₂ and O₂ molecules.", "Our list of phases has no other structure of this formula, so none was compared.", "With spin–orbit coupling a gap in r²SCAN is usually too narrow, so it needn't be nearer the real one than the gap without."], "caution": "Some of these results are doubtful; see the notes after them.", "structure": {"cell": {"a": 8.887, "b": 6.014, "c": 16.798, "beta": 114.71}, "sites": [["Bi", "4e", 0.1507, 0.2195, 0.1052], ["I", "4e", 0.071, 0.1845, 0.353], ["I", "4e", 0.3565, 0.6416, 0.5211], ["I", "4e", 0.4146, 0.5993, 0.8], ["O", "4e", 0.0611, 0.0539, 0.6991], ["O", "4e", 0.097, 0.6128, 0.6702], ["O", "4e", 0.1082, 0.1003, 0.4629], ["O", "4e", 0.1343, 0.608, 0.4912], ["O", "4e", 0.336, 0.5916, 0.8834], ["O", "4e", 0.3422, 0.1767, 0.2549], ["O", "4e", 0.357, 0.0791, 0.9455], ["O", "4e", 0.3717, 0.0076, 0.6362], ["O", "4e", 0.4028, 0.0255, 0.12]], "relaxed_in": "r²SCAN", "before_relaxation": {"source": "a measured one from the Crystallography Open Database", "space_group": "P2_1/c", "cell": {"a": 8.888, "b": 5.944, "c": 16.675, "beta": 114.87}, "sites": [["Bi", "4e", 0.1501, 0.2251, 0.105], ["I", "4e", 0.0686, 0.1873, 0.3511], ["I", "4e", 0.3548, 0.64, 0.5207], ["I", "4e", 0.4157, 0.5959, 0.8009], ["O", "4e", 0.0632, 0.053, 0.7033], ["O", "4e", 0.1001, 0.612, 0.6726], ["O", "4e", 0.1031, 0.0931, 0.4594], ["O", "4e", 0.1334, 0.606, 0.4915], ["O", "4e", 0.3371, 0.59, 0.8841], ["O", "4e", 0.3419, 0.1812, 0.2559], ["O", "4e", 0.3569, 0.079, 0.9459], ["O", "4e", 0.3714, 0.002, 0.6361], ["O", "4e", 0.4023, 0.0284, 0.1199]]}}, "values": {"formation_energy_eV_per_atom": -0.521, "energy_above_hull_meV_per_atom": 0, "cohesive_energy_eV_per_atom": 2.95, "band_gap_eV": 3.44, "gap_is_direct": true, "least_direct_gap_eV": 3.44, "density_g_per_cm3": 5.98, "volume_Å3_per_atom": 15.68, "magnetic_order": "none", "formation_energy_with_spin_orbit_eV_per_atom": -0.463, "band_gap_with_spin_orbit_eV": 3.12, "least_direct_gap_with_spin_orbit_eV": 3.12, "dimensions_of_bonding": 3, "is_polar": false, "nearest_neighbours_Å": {"I–O": 1.81, "Bi–O": 2.39}, "neighbours": {"Bi": "8 O at 2.39 to 2.71 Å [1 more O at 3.11 Å]", "I1 and I3": "3 O at 1.81 to 1.84 Å [IO₃ trigonal pyramid]", "I2": "4 O (2 at 1.83, 1 at 1.84 and 1 at 2.40 Å) [IO₃ trigonal pyramid]", "O1, O2, O3, O6, O8 and O9": "1 I at 1.81 to 1.84 Å and 1 Bi at 2.39 to 2.51 Å (I–O–Bi 109 to 138°)", "O4": "1 I at 1.83 Å and 2 Bi at 2.46 and 2.71 Å", "O5": "1 I at 1.81 Å", "O7": "2 I at 1.84 and 2.40 Å (105° apart)"}, "lowest_mixture_of_other_formulas": [{"formula": "Bi2I4O13", "space_group": "P2_12_12_1", "share_of_atoms": 0.731, "formation_energy_eV_per_atom": -0.612, "structure_is_from": "the Materials Project"}, {"formula": "I2O5", "space_group": "P2_1/c", "share_of_atoms": 0.269, "formation_energy_eV_per_atom": -0.221, "structure_is_from": "the Materials Project"}], "energy_above_that_mixture_meV_per_atom": -14}, "measured": ["Measured at an unlisted temperature: a = 8.888 Å, b = 5.944 Å, c = 16.675 Å and β = 114.87° (Bentria et al., Journal of Chemical Crystallography, 2003; COD 1535178). The relaxed volume is 2.0% larger. In the measured cell, the relaxed fractional coordinates put every atom within 0.08 Å of its measured place.", "Measured: volume 15.37 Å³/atom (diffraction)."], "notes_on_the_results": {"notes": ["Through its 8 O, Bi shares edges with 1 Bi and 1 I, and corners with 6 I. Through its 3 O, I1 shares corners with 3 Bi. Through its 4 O, I2 shares edges with 1 Bi and 1 I, and a corner with 1 Bi. Through its 3 O, I3 shares corners with 2 Bi.", "The strongest bonds, judged by their lengths, form a three-dimensional network, which would be layers without the I–O bonds of 2.40 Å or more.", "The relaxed crystal is itself among the listed phases, one from the Materials Project, and the Materials Project or the COD lists a sample in its space group.", "No moments survive from a start with parallel spins.", "The band gap is direct, at the zone-boundary point k = (0.5, 0, 0). The valence bands are as high at a point near k = (0.49, 0.14, 0), to within 0.01 eV. Here k is in the reciprocal axes of the conventional cell.", "Its band edges weren't searched for again with spin–orbit coupling, so its gap with that may be too wide.", "Without spin–orbit coupling, a wide gap in r²SCAN of an oxide of Bi is typically within about 10% of the measured edge of absorption."]}, "run_times": {"relaxation_and_ground_state": ["The learned potential PET-MAD, first guess at the structure, which DFT may not use (52 atoms): 14 s on 4 vCPUs (Intel Xeon).", "r²SCAN single point, 2 runs (52 atoms): 20 s (12 k-points, spin-polarised) and 32 s (48 k-points) on 16 vCPUs (Intel Xeon).", "r²SCAN single point (52 atoms, 8 k-points): 35 s on 4 vCPUs (Intel Xeon).", "r²SCAN relaxation (52 atoms, 12 k-points, 9 steps): 26 s on 16 vCPUs (AMD EPYC).", "r²SCAN single point with band energies, 3 runs (52 atoms, 12 k-points): from 19 s (bands at 24 k-points) to 34 s (bands at 47 k-points) on 16 vCPUs, summing to 84 s.", "r²SCAN+SOC single point with band energies (52 atoms, 8 k-points, bands at 13 k-points): 1.8 min on 16 vCPUs (Intel Xeon).", "Together these used 76 vCPU-minutes."]}}